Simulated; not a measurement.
{"formula": "Sn3SbSe6", "space_group": "P2_1/m", "property": "relaxed structure and formation energy", "method": {"name": "r²SCAN+rVV10", "program": "dft", "known_error": "On layered crystals in our tests, it missed measured formation enthalpies by 0.08 eV per atom and volumes by 1.9% on average. Its competing phases and elements may have used any of our builds. Put on one zero, their energies agreed within 0.13 meV per atom in nine of ten, but about one magnetic run in fifty ended in another state."}, "notes": ["A learned potential took the relaxation's first steps, and DFT finished it. No distortion of lower symmetry was looked for, except any that an order of spins or orbitals brings, so the crystal may be unstable against one.", "The values with spin–orbit coupling rest on a further run, with no atom moved. All the others leave it out.", "The hull is built from a list of measured and predicted phases of these elements, in the same method. Most of those were relaxed by a learned potential and then loosely by DFT, which in a few left the potential's cell as it was.", "The states at the Fermi level are averaged over about 0.1 eV.", "A label such as Sn1 counts that element's sites, in the structure's order.", "The formation energy is relative to grey Sn, rhombohedral Sb and trigonal Se.", "Our list of phases has no other structure of this formula, so none was compared."], "values": {"formation_energy_eV_per_atom": -0.374, "energy_above_hull_meV_per_atom": 41, "cohesive_energy_eV_per_atom": 3.31, "band_gap_eV": 0.0, "states_at_fermi_level_per_eV_per_atom": 0.26, "unenhanced_sommerfeld_coefficient_mJ_per_K2_per_mol_of_atoms": 0.62, "density_g_per_cm3": 5.83, "volume_Å3_per_atom": 27.1, "magnetic_order": "none", "formation_energy_with_spin_orbit_eV_per_atom": -0.366, "band_gap_with_spin_orbit_eV": 0.0, "states_at_fermi_level_with_spin_orbit_per_eV_per_atom": 0.27, "dimensions_of_bonding": 2, "is_polar": false, "nearest_neighbours_Å": {"Sn–Se": 2.7, "Sb–Se": 2.75}, "neighbours": {"Sn1": "6 Se at 2.73 to 3.00 Å [SnSe₆ octahedron, angles 84 to 97°]", "Sn2": "4 Se (2 at 2.77, 1 at 2.84 and 1 at 3.40 Å) [SnSe₄, all to one side, with angles of 75, 90, 91 and 157°; 4 more Se at 3.59 to 3.63 Å]", "Sn3": "6 Se (2 at 2.70, 2 at 2.74 and 2 at 2.75 Å) [SnSe₆ octahedron]", "Sb": "6 Se at 2.75 to 2.98 Å [SbSe₆ octahedron, angles 83 to 96°]", "Se1 and Se5": "3 Sn at 2.70 to 2.74 Å", "Se2": "2 Sb at 2.75 Å and 1 Sn at 2.84 Å", "Se3": "4 Sn (1 at 2.70, 2 at 2.75 and 1 at 3.40 Å)", "Se4": "3 Sn (2 at 2.77 and 1 at 3.00 Å) and 1 Sb at 2.83 Å", "Se6": "3 Sb (1 at 2.91 and 2 at 2.98 Å) and 2 Sn at 2.92 Å"}, "shortest_distances_of_other_pairs_Å": {"Sn–Sb": 3.7, "Sn–Sn": 3.78, "Sb–Sb": 3.95}, "lowest_mixture_of_other_formulas": [{"formula": "SnSe2", "space_group": "P-3m1", "share_of_atoms": 0.45, "formation_energy_eV_per_atom": -0.443, "structure_is_from": "the Materials Project"}, {"formula": "SnSe", "space_group": "Pnma", "share_of_atoms": 0.3, "formation_energy_eV_per_atom": -0.478, "structure_is_from": "the Materials Project"}, {"formula": "Sb2Se3", "space_group": "Pnma", "share_of_atoms": 0.25, "formation_energy_eV_per_atom": -0.289, "structure_is_from": "the Materials Project"}], "energy_above_that_mixture_meV_per_atom": 41}, "structure": {"cell": {"a": 10.097, "b": 3.952, "c": 13.768, "beta": 99.49}, "sites": [["Sn", "2e", 0.0653, 0.25, 0.2877], ["Sn", "2e", 0.4236, 0.25, 0.819], ["Sn", "2e", 0.6451, 0.25, 0.572], ["Sb", "2e", 0.8356, 0.25, 0.0484], ["Se", "2e", 0.3357, 0.25, 0.2882], ["Se", "2e", 0.3504, 0.25, 0.0095], ["Se", "2e", 0.3765, 0.25, 0.5687], ["Se", "2e", 0.765, 0.25, 0.239], ["Se", "2e", 0.9131, 0.25, 0.5726], ["Se", "2e", 0.9542, 0.25, 0.8699]], "relaxed_in": "r²SCAN+rVV10", "before_relaxation": {"source": "a calculated one from the Alexandria database", "space_group": "P2_1/m", "cell": {"a": 10.072, "b": 4.003, "c": 14.481, "beta": 99.8}, "sites": [["Sn", "2e", 0.0636, 0.25, 0.2824], ["Sn", "2e", 0.4353, 0.25, 0.838], ["Sn", "2e", 0.645, 0.25, 0.5729], ["Sb", "2e", 0.8398, 0.25, 0.0489], ["Se", "2e", 0.3408, 0.25, 0.2921], ["Se", "2e", 0.3503, 0.25, 0.0138], ["Se", "2e", 0.3712, 0.25, 0.5617], ["Se", "2e", 0.7556, 0.25, 0.2248], ["Se", "2e", 0.9199, 0.25, 0.5839], ["Se", "2e", 0.9556, 0.25, 0.8746]]}}, "notes_on_the_results": {"notes": ["Through its 6 Se, Sn1 shares a face with 1 Sb, edges with 4 Sn, and corners with 2 Sn (Sn–Se–Sn 133°) and 4 Sb. Through its 4 Se, Sn2 shares edges with 2 Sb, and corners with 7 Sn (Sn–Se–Sn 91 to 134°). Through its 6 Se, Sn3 shares edges with 6 Sn, and corners with 3 Sn (Sn–Se–Sn 91 to 134°). Through its 6 Se, Sb shares a face with 1 Sn, edges with 2 Sn and 4 Sb, and corners with 4 Sn.", "The strongest bonds, judged by their lengths, form layers, and the shortest contact between those is Sn–Se at 3.40 Å.", "No moments survive from a start with parallel spins.", "Its electrons could fill whole bands, but these overlap the next by at least 0.73 eV."]}, "run_times": {"relaxation_and_ground_state": ["The learned potential PET-MAD, first guess at the structure, which DFT may not use (20 atoms): 14 s on 4 vCPUs (AMD EPYC).", "r²SCAN+rVV10 single point, 3 runs (20 atoms): from 27 s (60 k-points, light settings) to 45 s (60 k-points, spin-polarised, light settings) on 4 vCPUs (Intel Xeon), summing to 1.7 min.", "r²SCAN+rVV10 relaxation (20 atoms, 72 k-points, 10 steps): 2.2 min on 4 vCPUs (Intel Xeon 6975P-C).", "r²SCAN+rVV10 relaxation (20 atoms, 160 k-points, 5 steps): 5 s on one H100 GPU.", "r²SCAN+rVV10 single point with band energies (20 atoms, 84 k-points, bands at 138 k-points): 47 s on 16 vCPUs (AMD EPYC).", "r²SCAN+rVV10 single point with density of states (20 atoms, 36 k-points, 288-point k-mesh for the density of states): 26 s on 16 vCPUs (AMD EPYC).", "r²SCAN+rVV10+SOC single point with density of states (20 atoms, 36 k-points, 288-point k-mesh for the density of states): 90 s on 16 vCPUs (AMD EPYC).", "Together these used 60 vCPU-minutes and 5 s of an H100."]}}